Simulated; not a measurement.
{"formula": "CoPuO4", "space_group": "Cmmm", "property": "magnetic ground state among collinear orders", "method": {"name": "r²SCAN+U (U = 2.3 eV on Co and 1 eV on Pu)", "program": "dft", "known_error": "On oxides and halides with a U in our tests, it told rightly whether a magnet has a net moment or is an antiferromagnet in 158 of 184, missed measured ordered moments by 0.3 μB on average, and gave an order to 10 of 11 that really have none."}, "notes": ["The moments are spins alone, and a site's is that within a sphere whose radius is about 0.4 of its atom's shortest bond.", "A label such as O1 counts that element's sites, in the structure's order.", "The values with spin–orbit coupling rest on a further run, with no atom moved and the spins started along c. All the others leave it out. A small change in an actinide's spin doesn't show that the coupling matters little.", "The moments on plutonium are the spins alone, without the orbital moment, which opposes the spin and is usually as large or larger. The real moments on plutonium, and their order, may be quite different, or they may vanish.", "In our tests on oxides, the gap in r²SCAN with a U missed measured ones by 0.5 eV on average, and was about as often too wide as too narrow."], "caution": "Some of these results are doubtful; see the notes after them.", "values": {"magnetic_order": "antiferromagnetic", "kind_of_order_is_decided_in_this_method": true, "net_moment_μB_per_formula_unit": 0.0, "site_moments_μB": {"Co": [2.52, -2.52], "Pu": [2.06, -2.06], "O1": [0.11, -0.11], "O2": [0.11, -0.11]}, "with_spin_orbit": {"sizes_of_spin_moments_μB": {"Co": 2.52, "Pu": 1.88}}, "without_it_on_the_same_k_points": {"sizes_of_spin_moments_μB": {"Co": 2.52, "Pu": 2.06}}, "list_of_orders": [{"order": "the ground state's order (spins opposed in none of the Co–Co pairs at 3.47 Å, none of the Co–Pu pairs at 3.66 Å, all at 3.70 Å and all of the Co–Co pairs at 4.55 Å)", "energy_meV_per_magnetic_atom": -10.8}, {"order": "parallel spins", "energy_meV_per_magnetic_atom": 0}, {"order": "spins opposed in none of the Co–Co pairs at 3.47 Å, half of the Co–Pu pairs at 3.66 Å, half at 3.70 Å and none of the Co–Co pairs at 4.55 Å", "energy_meV_per_magnetic_atom": 17.6}, {"order": "Co opposed to Pu (spins opposed in none of the Co–Co pairs at 3.47 Å, all of the Co–Pu pairs at 3.66 Å, all at 3.70 Å and none of the Co–Co pairs at 4.55 Å)", "energy_meV_per_magnetic_atom": 37}, {"order": "spins opposed in all of the Co–Co pairs at 3.47 Å, half of the Co–Pu pairs at 3.66 Å, half at 3.70 Å and none of the Co–Co pairs at 4.55 Å", "energy_meV_per_magnetic_atom": 40}]}, "structure": {"cell": {"a": 6.455, "b": 6.501, "c": 3.477}, "sites": [["Co", "2a", 0, 0, 0], ["Pu", "2c", 0.5, 0, 0.5], ["O", "4h", 0.2045, 0, 0.5], ["O", "4i", 0, 0.2998, 0]], "relaxed_in": "r²SCAN+U (U = 2.3 eV on Co and 1 eV on Pu)", "starting_structure": "a calculated one from the Alexandria database"}, "ground_state": {"method": "r²SCAN+U", "program": "dft", "energy_above_hull_meV_per_atom": 163}, "notes_on_the_results": {"notes": ["By their coarse meshes of k-points, the list's energies can be several meV off.", "Spins are parallel out to 3.67 Å, and opposed in all of the Co–Pu pairs at 3.69 Å and in all of the Co–Co pairs at 4.58 Å. The spins form alternating (010) layers, 3.3 Å apart.", "This is the lowest state found from 11 collinear starts. The list's distances and energies, per Co or Pu atom, are from rougher runs with fewer k-points, on the structure relaxed from parallel spins. With the two compared states relaxed and with the full k-points, this state lies 11.8 meV per Co or Pu atom below parallel spins. The list leaves out further states, from +18.5 up.", "An order of the f orbitals strains the crystal by up to 1.0% and shifts atoms by up to 0.05 Å, which is averaged out in the structure that is given.", "The electrons with a U may settle in several states, and this is the lowest that a search found in this cell. The orbitals with a U have less symmetry than the starting structure, and the atoms were free to follow. A run that starts from free atoms' orbitals, with high parallel spins, ends instead in a metal. That lies 9 meV per atom above the lowest state that a search of the orbitals finds, with both on a starting guess that a learned potential had relaxed and DFT hadn't."]}}